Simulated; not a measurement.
{"formula": "CaLa2Au", "space_group": "Cmcm", "property": "optical response and colour of a metal", "method": {"name": "r²SCAN", "program": "dft", "known_error": "In our tests on 21 metals, its reflectance near 633 nm missed the measured one by 4 percentage points in the median, but by 19 to 28 in copper, TiN and AuAl₂, and in an earlier test by 38 in VN."}, "notes": ["The spectrum is that of independent particles, without local fields or spin–orbit coupling. The free electrons' damping isn't calculated, but taken as 0.1 eV. The transitions between bands are smeared by 0.1 eV, and their lifetimes, which would smooth peaks and dips, are left out.", "A reflectance is a flat surface's at normal incidence, and the colour is that of its mirror reflection in daylight. They and ε are means over polarisations. The film is free-standing and has that mean ε, and the sunlight is AM1.5G. The sphere is far smaller than the wavelength, and a value for a range is a mean over photon energy.", "r²SCAN puts the filled d bands of Au too high, so any transitions from them begin too low, in a true metal by some tenths of an eV. r²SCAN misplaces the f levels of La, so the transitions from or to them are unreliable.", "The lowest plasmon is taken as the first energy at which ε₁ rises through zero with an ε₂ under 2, or under 5 if that zero is sharp. The strongest peak of energy loss can lie far higher. Over 8 eV ε₁ often grazes zero, so the plasmon can be many eV wide, and another zero could have counted. Its energy hasn't been tested against measurement."], "values": {"unscreened_plasma_energy_of_free_electrons_eV": 2.36, "least_unscreened_plasma_energy_over_polarisations_eV": 1.77, "polarisation_of_plasmon_and_onset": "along a", "lowest_plasmon_eV": 10.96, "interband_onset_eV": null, "reflectance_percent": {"450 nm": 53, "550 nm": 65, "633 nm": 65, "650 nm": 64}, "permittivity_at_633_nm": {"ε1": -10, "ε2": 18}, "interband_ε2": {"0.5 eV": 56, "0.75 eV": 52, "1 eV": 44, "1.25 eV": 31, "1.5 eV": 26, "2 eV": 17, "3 eV": 6.5, "5 eV": 4.8}, "plasmonic_quality_−ε1/ε2_at_633_nm": 0.56, "colour_CIELAB": {"L*": 84, "a*": -2, "b*": 9, "C*": 10}, "sunlight_absorbed_by_an_opaque_piece_percent": 38, "daylight_through_a_10_nm_film_percent": 33, "width_of_hyperbolic_range_eV": 0.0, "absorption_of_a_small_sphere_in_water_um2_per_um3": {"400 to 700 nm": 27, "700 to 1350 nm": 5.0}, "mean_interband_ε2_from_800_to_2500_nm": 41}, "structure": {"cell": {"a": 4.969, "b": 12.409, "c": 8.515}, "sites": [["Ca", "4c", 0, 0.0486, 0.25], ["La", "8f", 0, 0.3564, 0.0397], ["Au", "4c", 0, 0.7857, 0.25]], "relaxed_in": "r²SCAN", "starting_structure": "a calculated one from the Alexandria database"}, "ground_state": {"method": "r²SCAN", "program": "dft", "energy_above_hull_meV_per_atom": 65, "magnetic_order": "none"}, "notes_on_the_results": {"notes": ["The free electrons' plasma energy is 2.36 eV (2.7 along a, 1.8 along b and 2.6 along c). The plasmon is given for light polarised along a, where the crystal conducts best. That polarisation's ε₁ first rises through zero at 0.75 eV, but with an ε₂ of 39 that is too damped to count as a plasmon. The lowest zero that is sharp, or has little loss, is the plasmon at 10.96 eV.", "Up to 8 eV, the mean ε₂ of the transitions between bands has a local peak of 6.2 at 5.2 eV. For light polarised along a, the ε₂ of the transitions between bands is already over 1 at 0.3 eV, the lowest energy that is looked at, so no onset is given. A clear window, in which it stays under 1 just above the plasmon, is looked for only where the plasmon lies under 5 eV.", "At 633 nm, depending on the polarisation, it reflects 63% along a, 65% along b and 66% along c, a contrast of 4 points by the unrounded values.", "Between 0.5 and 5 eV, a small sphere of it in water absorbs with its most prominent peak at 3.79 eV, where its cross-section for each volume is 79 μm² per μm³ and ε is −2.0 + 3.4i for the polarisation that absorbs most. The sphere's plasmon needs ε₁ near −3.5 and a small ε₂.", "From 4.21 eV to 4.88 eV, ε₁ is negative for one polarisation and positive for another, and that is the widest of several such stretches. But to count as hyperbolic it has to be larger in size than ε₂ in both, and no such range is 0.05 eV wide. Within that stretch it comes nearest at 4.72 eV, where ε is 0.09 + 4.4i along a, −0.88 + 4.6i along b and 1.0 + 4.1i along c."]}, "run_times": {"this_property": ["r²SCAN single point with independent-particle optics (8 atoms, 240 k-points, 120-point k-mesh for the optics, 181 bands, k·p interpolation between the k-points): 2.3 min on 4 vCPUs (AMD EPYC)."]}}